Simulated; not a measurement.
{"formula": "Rb2TlF3", "space_group": "C2/m", "property": "relaxed structure and formation energy", "method": {"name": "r²SCAN", "program": "our DFT code", "known_error": "On oxides and halides in our tests, it missed measured formation enthalpies by 0.07 eV per atom and volumes by 1% on average. Its competing phases and elements may have used any of our builds. Put on one zero, their energies agreed within 0.13 meV per atom in nine of ten, but about one magnetic run in fifty ended in another state."}, "notes": ["A learned potential took the relaxation's first steps, and DFT finished it. No distortion of lower symmetry was looked for, except any that an order of spins or orbitals brings, so the crystal may be unstable against one.", "The values with spin–orbit coupling rest on a further run, with no atom moved. All the others leave it out. In our tests on six compounds, our DFT code and VASP differed by 0.01 eV per atom on average in the coupling's effect on the formation energy.", "The hull is built from a list of measured and predicted phases of these elements, in the same method. Most of those were relaxed by a learned potential and then loosely by DFT, which in a few left the potential's cell as it was.", "Without spin–orbit coupling, which lowers free atoms of Tl, Pb, Bi and Po, the cohesive energy is too high.", "A label such as Rb1 counts that element's sites, in the structure's order.", "The formation energy is relative to bcc Rb, hcp Tl and F₂ molecules.", "Our list of phases has no other structure of this formula, so none was compared.", "Without spin–orbit coupling, the gap in r²SCAN of a halide of Tl or Pb is typically about 10% too narrow.", "With spin–orbit coupling a gap in r²SCAN is usually too narrow, so it needn't be nearer the real one than the gap without."], "values": {"formation_energy_eV_per_atom": -2.523, "energy_above_hull_meV_per_atom": 18, "cohesive_energy_eV_per_atom": 3.56, "band_gap_eV": 4.4, "gap_is_direct": false, "least_direct_gap_eV": 4.41, "density_g_per_cm3": 5.42, "volume_Å3_per_atom": 22.08, "magnetic_order": "none", "formation_energy_with_spin_orbit_eV_per_atom": -2.493, "band_gap_with_spin_orbit_eV": 4.21, "least_direct_gap_with_spin_orbit_eV": 4.23, "dimensions_of_bonding": 3, "is_polar": false, "nearest_neighbours_Å": {"Rb–F": 2.79, "Tl–F": 2.8}, "neighbours": {"Rb1": "6 F (2 at 2.80 and 4 at 2.81 Å) [RbF₆ octahedron]", "Rb2": "6 F at 2.81 Å [RbF₆ octahedron]", "Rb3": "6 F (2 at 2.79, 2 at 2.81 and 2 at 2.82 Å) [RbF₆ octahedron]", "Tl": "6 F at 2.80 Å [TlF₆ octahedron]", "F1": "4 Rb (1 at 2.80, 1 at 2.81 and 2 at 2.82 Å) and 2 Tl at 2.80 Å", "F2": "4 Rb (1 at 2.79 and 3 at 2.81 Å) and 2 Tl at 2.80 Å"}, "shortest_distances_of_other_pairs_Å": {"Rb–Rb": 3.96, "Tl–Tl": 3.96, "Rb–Tl": 3.96}, "lowest_mixture_of_other_formulas": [{"formula": "RbF", "space_group": "Fm-3m", "share_of_atoms": 0.667, "formation_energy_eV_per_atom": -2.87, "structure_is_from": "the Materials Project"}, {"formula": "TlF", "space_group": "Pbcm", "share_of_atoms": 0.333, "formation_energy_eV_per_atom": -1.882, "structure_is_from": "the Materials Project"}], "energy_above_that_mixture_meV_per_atom": 18}, "structure": {"cell": {"a": 6.868, "b": 11.895, "c": 6.88, "beta": 109.43}, "sites": [["Rb", "2a", 0, 0, 0], ["Rb", "2d", 0, 0.5, 0.5], ["Rb", "4g", 0, 0.3325, 0], ["Tl", "4h", 0, 0.1665, 0.5], ["F", "4i", 0.2487, 0, 0.7503], ["F", "8j", 0.2496, 0.1675, 0.251]], "relaxed_in": "r²SCAN", "before_relaxation": {"source": "a calculated one from the Alexandria database", "space_group": "C2/m", "cell": {"a": 6.996, "b": 12.121, "c": 7, "beta": 109.46}, "sites": [["Rb", "2a", 0, 0, 0], ["Rb", "2d", 0, 0.5, 0.5], ["Rb", "4g", 0, 0.3325, 0], ["Tl", "4h", 0, 0.1666, 0.5], ["F", "4i", 0.2484, 0, 0.7504], ["F", "8j", 0.2494, 0.1675, 0.251]]}}, "notes_on_the_results": {"notes": ["Through its 6 F, Tl shares edges with 3 Tl. That count leaves out Rb.", "The relaxed crystal is itself among the listed phases, one from Alexandria.", "No moments survive from a start with parallel spins.", "The band gap is indirect, from a point near k = (0.1, 0, −0.26) to the zone-boundary point k = (0, 0, 0.5). At their nearest, the two edges' k-points lie 0.28 Å⁻¹ apart. The least direct gap lies at the zone-boundary point k = (0, 0, 0.5). Here k is in the reciprocal axes of the conventional cell."]}, "run_times": {"relaxation_and_ground_state": ["The learned potential PET-MAD, first guess at the structure, which DFT may not use (12 atoms): 18 s on 4 vCPUs (AMD EPYC).", "Our DFT code, r²SCAN single point, 3 runs (12 atoms): from 8 s (3×3×3 k-mesh) to 31 s (160 k-points) on 4 vCPUs, summing to 49 s.", "Our DFT code, r²SCAN relaxation (12 atoms, 36 k-points, 4 steps): 22 s on 4 vCPUs (Intel Xeon).", "Our DFT code, r²SCAN single point with band energies (12 atoms, 32 k-points, bands at 69 k-points): 6 s on 16 vCPUs (AMD EPYC).", "Our DFT code, r²SCAN single point with band energies (12 atoms, 32 k-points, bands at 12 k-points): 14 s on 4 vCPUs (Intel Xeon).", "Our DFT code, r²SCAN+SOC single point with band energies, 2 runs (12 atoms, 3×3×3 k-mesh): 6 s (with a search for the band edges over many further k-points) and 12 s (bands at 11 k-points) on 16 vCPUs.", "Together these used 13 vCPU-minutes."]}}